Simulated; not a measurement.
{"formula": "Cu2Au2Ge", "space_group": "C2/m", "property": "band gap", "method": {"name": "HSE06, without phonons or spin–orbit coupling", "program": "dft", "known_error": "In our tests HSE06 closed several narrow gaps, of up to 0.3 eV, and an optical one of 0.75 eV. A zero can also be false where the real crystal has a lower symmetry."}, "structure": {"cell": {"a": 7.389, "b": 4.644, "c": 4.753, "beta": 111.9}, "sites": [["Cu", "4i", 0.1877, 0, 0.5657], ["Au", "4i", 0.3904, 0, 0.1933], ["Ge", "2a", 0, 0, 0]], "relaxed_in": "r²SCAN", "starting_structure": "a calculated one from the Alexandria database"}, "values": {"band_gap_eV": 0.0, "band_gap_with_spin_orbit_eV": null}, "ground_state": {"method": "r²SCAN", "program": "dft", "energy_above_hull_meV_per_atom": 134, "band_gap_eV": 0.0, "band_gap_with_spin_orbit_eV": 0.0, "magnetic_order": "none"}, "notes_on_the_results": {"notes": ["HSE06 with spin–orbit coupling wasn't run, since so plain a metal would have no gap with it either."]}, "run_times": {"this_property": ["HSE06 single point with band energies (5 atoms, 180 k-points, bands at 7 k-points): 13 s on 16 vCPUs (AMD EPYC)."]}}